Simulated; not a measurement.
{"formula": "BaUO4", "space_group": "Pbcm", "property": "elastic stiffness", "method": {"name": "r²SCAN, from the stresses under strains of about 1% with the atoms relaxed, at 0 K", "program": "dft", "known_error": "In our tests of r²SCAN on semiconductors and insulators without moments, the bulk modulus was typically 6% from the measured one (167 crystals), and the shear modulus 4%, mostly too high (57)."}, "notes": ["The constants are the independent ones, in Voigt's notation, with x along a and y in the plane of a and b.", "The first three moduli are a polycrystal's, as Hill's means of Reuss's and Voigt's bounds, and they give the sound speeds and the Debye temperature. The hydrostatic bulk modulus is a single crystal's, in the limit of zero pressure. The minimum conductivity is Cahill's estimate of what vibrations alone would carry in the same solid fully disordered, at high temperature, and isn't the crystal's.", "An elastically stable crystal can still have unstable vibrations.", "The values leave out spin–orbit coupling.", "The remaining notes are on the crystal's structure and ground state.", "Where empty 5f levels set the gap, that in r²SCAN can be far narrower than a hybrid functional's, and we haven't tested it against measurement.", "With spin–orbit coupling a gap in r²SCAN is usually too narrow, so it needn't be nearer the real one than the gap without."], "structure": {"cell": {"a": 5.795, "b": 8.146, "c": 8.249}, "sites": [["Ba", "4d", 0.4798, 0.1963, 0.25], ["U", "4a", 0, 0, 0], ["O", "4c", 0.1497, 0.25, 0], ["O", "4d", 0.1205, 0.527, 0.25], ["O", "8e", 0.2944, 0.5756, 0.5697]], "relaxed_in": "r²SCAN", "starting_structure": "a calculated one from the Materials Project"}, "values": {"bulk_modulus_GPa": 99.7, "shear_modulus_GPa": 40.9, "young_modulus_GPa": 108, "poisson_ratio": 0.32, "elastically_stable": true, "elastic_constants_GPa": {"C11": 139, "C12": 63.1, "C13": 76.5, "C22": 185, "C23": 47.0, "C33": 207, "C44": 40.6, "C55": 43.3, "C66": 21.7}, "density_g_per_cm3": 7.49, "hydrostatic_bulk_modulus_GPa": 98.9, "bulk_modulus_bounds_GPa": [98.9, 100], "shear_modulus_bounds_GPa": [37.7, 44.1], "universal_anisotropy_index": 0.86, "bulk_over_shear_modulus": 2.44, "young_moduli_along_x_y_z_GPa": [98.5, 155, 164], "linear_compressibilities_along_x_y_z_per_TPa": [4.34, 3.3, 2.48], "longitudinal_sound_speed_km_per_s": 4.54, "transverse_sound_speed_km_per_s": 2.34, "mean_sound_speed_km_per_s": 2.62, "debye_temperature_K": 308, "minimum_lattice_thermal_conductivity_W_per_m_K": 0.8}, "measured": ["Measured: density 7.56 g/cm³ (orthorhombic, 298 K)."], "ground_state": {"method": "r²SCAN", "program": "dft", "energy_above_hull_meV_per_atom": 0, "magnetic_order": "none"}, "run_times": {"this_property": ["r²SCAN relaxation in a fixed cell for the elastic constants, 7 runs (24 atoms, 48 k-points): from 9 s (1 step) to 27 s (6 steps) on 16 vCPUs (AMD EPYC), summing to 2.3 min."]}}